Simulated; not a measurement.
{"formula": "Hf4PdC2", "space_group": "Cmcm", "property": "electric field gradients and quadrupole couplings", "method": {"name": "r²SCAN", "program": "our DFT code", "known_error": "In our tests on 74 crystals, 83 quadrupole couplings of various elements lay typically 10% from the measured ones, and within 25% four times in five, though small ones can be far off."}, "notes": ["The gradients are for atoms at rest. Vzz is the tensor's principal value of largest size. A coupling is the size of eQVzz/h, for the isotope's tabulated quadrupole moment Q (Stone, IAEA, INDC(NDS)-0833, 2021). A site's number counts its element's sites in the structure's order.", "Spin–orbit coupling is left out, which can move the gradients at and beside Hf. In our tests it moved some heavy elements' by next to nothing, and Bi's in Bi₂Se₃ by over half.", "The gradient at Pd is what is left of large parts that cancel. In our repeats of gradients over 0.3 × 10²¹ V/m² that passed our other checks, our DFT code's and VASP's sizes differed by over a quarter at 3 of 36 sites of Pd and 12 of 55 of Pt."], "caution": "Some of these results are doubtful; see the notes after them.", "structure": {"cell": {"a": 3.326, "b": 11.166, "c": 11.884}, "sites": [["Hf", "4a", 0, 0, 0], ["Hf", "4c", 0, 0.4274, 0.25], ["Hf", "8f", 0, 0.2651, 0.6077], ["Pd", "4c", 0, 0.1104, 0.25], ["C", "8f", 0, 0.3642, 0.0586]], "relaxed_in": "r²SCAN", "starting_structure": "a calculated one from the Alexandria database"}, "values": {"sites": {"Hf1": {"Vzz_1e21_V_per_m2": 29.5, "asymmetry": 0.11, "Vzz_axis": "at 86° to its shortest bond (to C)", "isotope": "177Hf", "quadrupole_coupling_size_MHz": 2406, "highest_NQR_line_MHz": 515}, "Hf2": {"Vzz_1e21_V_per_m2": -15.2, "asymmetry": 0.86, "Vzz_axis": "along c", "isotope": "177Hf", "quadrupole_coupling_size_MHz": 1237, "highest_NQR_line_MHz": 244}, "Hf3": {"Vzz_1e21_V_per_m2": 5.22, "asymmetry": 0.69, "Vzz_axis": "at 40° to its shortest bond (to C)", "isotope": "177Hf", "quadrupole_coupling_size_MHz": 425, "highest_NQR_line_MHz": 86.5}, "Pd": {"Vzz_1e21_V_per_m2": -15.4, "asymmetry": 0.55, "isotope": "105Pd", "quadrupole_coupling_size_MHz": 245, "highest_NQR_line_MHz": 69.9}, "C": {"Vzz_1e21_V_per_m2": 0.27, "asymmetry": 0.64}}}, "ground_state": {"method": "r²SCAN", "program": "our DFT code", "energy_above_hull_meV_per_atom": 38, "magnetic_order": "none"}, "notes_on_the_results": {"notes": ["At Pd and C, a coarser mesh of k-points may change the gradient by up to a quarter, or by 0.04 × 10²¹ V/m² where it is small.", "Where the asymmetry is near 1, Vzz's sign and axis say little."]}, "run_times": {"this_property": ["Our DFT code, r²SCAN single point with electric field gradients, 2 runs (14 atoms): 37 s (450 k-points) and 39 s (882 k-points) on 16 vCPUs (Intel Xeon)."]}}